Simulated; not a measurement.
{"formula": "ZnSnSbP", "space_group": "I2_12_12_1", "property": "spin–orbit splittings at the band edges", "method": {"name": "r²SCAN with spin–orbit coupling", "program": "dft", "known_error": "In our tests on 11 semiconductors with no atom heavier than tellurium, r²SCAN's split-off energies were typically 5% under the measured ones (in Carrier and Wei, arXiv:cond-mat/0403409), while its gaps are usually too narrow, and its spin splittings have had only one test against measurement (Sakano et al., arXiv:1205.3005)."}, "notes": ["The bands, and so the gap, were made self-consistent with spin–orbit coupling, with no atom moved.", "The remaining notes are on the crystal's structure and ground state.", "The ground state's two gaps alone don't show whether spin–orbit coupling has inverted the bands.", "With spin–orbit coupling a gap in r²SCAN+rVV10 is usually too narrow, unless the bands are inverted, so it needn't be nearer the real one than the gap without."], "caution": "Some of these results are doubtful; see the notes after them.", "values": {"r²SCAN_gap_without_the_coupling_eV": 0.19, "r²SCAN_gap_with_the_coupling_eV": 0.08, "valence_top_at": "Γ", "conduction_bottom_at": "Γ", "valence_spin_splitting_meV": 14, "valence_spin_splitting_coefficient_α_eV_Å": 1.7, "conduction_spin_splitting_meV": 13, "conduction_spin_splitting_coefficient_α_eV_Å": 1.6}, "structure": {"cell": {"a": 5.919, "b": 5.958, "c": 12.005}, "sites": [["Zn", "4c", 0, 0.25, 0.1041], ["Sn", "4c", 0, 0.25, 0.6178], ["Sb", "4a", 0.2104, 0, 0.25], ["P", "4b", 0.25, 0.487, 0]], "relaxed_in": "r²SCAN+rVV10", "starting_structure": "a calculated one from the Open Quantum Materials Database"}, "ground_state": {"method": "r²SCAN+rVV10", "program": "dft", "energy_above_hull_meV_per_atom": 56, "magnetic_order": "none"}, "notes_on_the_results": {"notes": ["In so narrow a gap the coupling may have inverted the bands, which this calculation doesn't check.", "r²SCAN's gap with the coupling, 0.08 eV, is well under HSE06's with spin–orbit coupling, 0.39, which can make the spin splittings many times too large.", "Without the coupling, the valence edge at Γ has three levels within 274 meV. With it, the second pair of levels there lies 182 meV lower than the first, and the third 549 meV lower. The closest fit to one threefold level has a split-off energy of 412 meV. That doesn't count as a value, since the coupling may have carried them past the other edge.", "Without the coupling, the conduction edge isn't a threefold level that lies clear of the other bands, so it gets no split-off energy.", "Spins at the valence edge: the band's two branches lie 14 meV apart. The edge lies 0.004 Å⁻¹ from Γ, where time reversal makes them meet, and 3.6 meV higher than the band there. Near Γ they part by 2αk, with a linear coefficient α of 1.66 eV Å along [0 1 0], 0.91 along [1 0 0], and 0.24 at right angles to both. The spins point towards the point or away from it, in a radial pattern. Their component along any one axis makes up at most 76% of their squared length, with each direction of k weighted by its splitting squared. Rashba's pattern makes up 0% of the spins' squared length, with the same weights.", "Spins at the conduction edge: the band's two branches lie 13 meV apart. The edge lies 0.004 Å⁻¹ from Γ, where time reversal makes them meet, and 3.0 meV lower than the band there. Near Γ they part by 2αk, with a linear coefficient α of 1.56 eV Å along [0 1 0], 0.96 along [1 0 0], and 0.38 at right angles to both. The spins point towards the point or away from it, in a radial pattern, one way where k lies along [0 1 0] and the other way where it lies across that. Their component along any one axis makes up at most 72% of their squared length, with each direction of k weighted by its splitting squared. Rashba's pattern makes up 0% of the spins' squared length, with the same weights.", "The remaining notes are on the crystal's structure and ground state.", "In r²SCAN+rVV10, a gap as narrow as this crystal's is often half the real one, or less."]}, "run_times": {"this_property": ["r²SCAN single point, 2 runs (8 atoms): 10 s (48 k-points) and 15 s (200 k-points) on 4 vCPUs (AMD EPYC).", "r²SCAN single point with band energies, 3 runs (8 atoms, 128 k-points): from 10 s (bands at 4 k-points) to 28 s (bands at 115 k-points) on 4 vCPUs (AMD EPYC), summing to 50 s.", "r²SCAN+SOC single point with band energies (8 atoms, 75 k-points, with a search for the band edges over many further k-points): 39 s on 16 vCPUs (AMD EPYC).", "Together these used 15 vCPU-minutes."]}}